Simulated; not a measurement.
{"property": "hyperfine couplings of a paramagnetic defect, as ESR and ENDOR would see them", "host": "α-Al₂O₃", "formula": "Al2O3", "defect": "Si on a site of Al next to a vacancy of Al", "symbol": "Si_Al–v_Al", "charge": 0, "spin_S": "1", "method": "Every coupling is calculated by DFT, and not measured, in the plane-wave PAW program VASP 6.6.1 (a patched build), with the tensors as in Szász, Hornos, Marsman and Gali (Phys. Rev. B 88, 075202). Each is under its method's name: the screened hybrid HSE06; DD-PBE0, an unscreened hybrid with a share of 1/ε∞ = 0.322 of exact exchange (with ε∞ from r²SCAN in our DFT code); the meta-GGA r²SCAN; or the GGA PBEsol. With less exact exchange a trapped carrier tends to spread further. The cell has 190 sites, on r²SCAN's lattice from our DFT code, with the Γ point alone, a cutoff of 400 eV and the PAW files Al_GW, O and Si_GW. The starting structure and the spin came from an earlier search over sites, shapes and spins, in r²SCAN and HSE06 in our DFT code. HSE06 relaxed it at that spin, aiming at forces under 0.05 eV/Å. Each method was then made self-consistent at that one structure and spin, from HSE06's orbitals. The contact term includes VASP's perturbative term for the core's polarisation at O, which VASP finds with a GGA's potential in every method. It leaves out the frozen core's polarisation at Al and Si. No zero-field splitting is given, since this method can't give one for spins on heavier atoms or on separate anions. The calculation is scalar-relativistic, with no spin–orbit coupling, and so has no g shift and no orbital term. It has no vibrations either. Nuclear spins, moments and abundances are from EasySpin's table, after Stone (IAEA INDC(NDS)-0658 and 0650).", "lab_check": "For nuclei other than transition-metal guests' own, the method passed its check against 73 measured couplings of 45 centres: HSE06's median error in a coupling's size was 7%, with 65 within 30%. DD-PBE0's was 7%, r²SCAN's 10% and PBEsol's 19%. HSE06's median error in 16 measured quadrupole couplings' sizes was 8%, and 58 of 71 centres had the point group of their source's model. Signs weren't checked, and many of the measured values were read from abstracts or from others' tables. Another 8 measured centres have no finished calculation.", "known_error": "In tests in HSE06 on a few centres, the largest coupling of the atom with the most spin changed by up to 7% in a cell twice as large (5 centres, in SiC, AlN, Si₃N₄ and HfO₂), by up to 3% with a higher cutoff and finer grids (9 centres), and by under 1% when relaxed further (10). In the first two of those tests, weaker couplings changed by up to 11% and 6%. All of those were at the Γ point. For five more centres in smaller cells of InGaZnO₄, In₂O₃ and ZnO, three of them at a mean-value point, the higher cutoff and finer grids changed none by over 4%. In narrower gaps the spin reaches further, and the errors are larger: for Se⁺ in Si, in PBEsol, 512 sites on a mesh changed the nearest Si's coupling by about 20%, and a weaker one by over a factor of two. Each PAW file was tested on a few small radicals or free ions, against all-electron X2C in PySCF in the same functional, with the coupling's operator by our own code. Each isotope below has VASP's error in a for the worst test with s-like spin, and for the worst with pure p or d spin, whose a comes from polarisation alone, where there was such a test. Those errors are percentages of the all-electron HSE06 value, and a positive one lies on the side away from zero. With p or d spin, much of r²SCAN's and PBEsol's difference from HSE06 in a is this error in the core's treatment, so b and the atoms' spins compare the functionals more fairly. The field gradients weren't tested in that way. Quadrupole couplings of B, Zn, Ga, Ge and In may be somewhat off. Searching 61 defects again, with three times the random moves, found a lower state at 7 of their 183 stable charges (4%).", "definitions": "Couplings are for H = S·A·I, with the state's whole spin S, and include the sign of the isotope's magnetic moment. The isotropic part a is the contact term. The axial part b is half of the dipolar principal value of largest size, so an axial tensor has a + 2b along its axis and a − b across it. At g = 2, 28.0 MHz splits a line by 1 mT. Vzz is the electric field gradient's principal value of largest size, and η is |Vxx − Vyy|/|Vzz|. In the methods other than HSE06, b and Vzz are from the principal values whose axes lie nearest to HSE06's. An atom's spin is the net spin, in electrons, of all the space that is nearer to it than to any other atom, so a vacancy's is shared among its neighbours. The parts by angular momentum are those within its PAW sphere, which misses much of a diffuse orbital and can take in some of a neighbour's. Places are in Å from the defect's middle. They and the axes are in the Cartesian frame of the primitive cell below. A small v is a vacancy.", "notes": ["Another state, with Sz = 0, was relaxed too, and in HSE06 lies 0.18 eV above this one. That one has opposed spins, and so is a mixture of spin states, whose own energies usually lie further apart.", "The quadrupole coupling of Al may be somewhat too small, through its PAW file."], "structure_in_HSE06": {"in_words": "One Si lies on a 6-fold site of Al, with 6 O at 1.75 to 1.88 Å. A 6-fold site of Al is empty, 2.45 Å from the Si.", "atoms_as_element_x_y_z_spin": ["Si 0.00 0.00 -1.22 0.00", "O 0.74 1.26 -0.26 0.00", "O -1.47 -0.01 -0.26 0.00", "O 0.73 -1.28 -0.25 0.01", "O 1.57 0.09 -2.25 0.00", "O -0.87 1.31 -2.25 0.00", "O -0.70 -1.41 -2.25 0.00", "O -0.75 1.58 2.11 0.05", "O 1.86 -0.11 2.09 0.79", "O -1.03 -1.55 2.09 0.79"]}, "spin_on_all_atoms_by_element": {"HSE06": {"Al": -0.03, "O": 2.03, "Si": 0.0}, "DD-PBE0": {"Al": -0.03, "O": 2.03, "Si": 0.0}, "r²SCAN": {"Al": -0.03, "O": 2.03, "Si": 0.0}, "PBEsol": {"Al": -0.01, "O": 2.01, "Si": 0.0}}, "isotopes": {"²⁹Si": {"I": "1/2", "γ/2π_MHz/T": -8.465, "natural_abundance_percent": 4.6832, "tests_on_radicals": {"with s-like spin": {"all_electron_a_in_HSE06_MHz": -416, "VASP's_error_percent": {"HSE06": 1, "r²SCAN": -5, "PBEsol": 2}}, "with pure p spin": {"all_electron_a_in_HSE06_MHz": -145, "VASP's_error_percent": {"HSE06": 3, "r²SCAN": -15, "PBEsol": 8}}, "VASP's_error_in_b_in_HSE06_percent": -1}}, "¹⁷O": {"I": "5/2", "γ/2π_MHz/T": -5.774, "Q_barn": -0.0256, "natural_abundance_percent": 0.038, "tests_on_radicals": {"with s-like spin": {"all_electron_a_in_HSE06_MHz": -275, "VASP's_error_percent": {"HSE06": 3, "r²SCAN": 15, "PBEsol": 6}}, "with pure p spin": {"all_electron_a_in_HSE06_MHz": -58.8, "VASP's_error_percent": {"HSE06": 5, "r²SCAN": 69, "PBEsol": 19}}, "VASP's_error_in_b_in_HSE06_percent": 2}}, "²⁷Al": {"I": "5/2", "γ/2π_MHz/T": 11.103, "Q_barn": 0.1466, "natural_abundance_percent": 100.0, "tests_on_radicals": {"with s-like spin": {"all_electron_a_in_HSE06_MHz": 640, "VASP's_error_percent": {"HSE06": -1, "r²SCAN": -5, "PBEsol": 0}}, "with pure p spin": {"all_electron_a_in_HSE06_MHz": -118, "VASP's_error_percent": {"HSE06": 4, "r²SCAN": 11, "PBEsol": -4}}, "VASP's_error_in_b_in_HSE06_percent": 0}}}, "about_the_shells": "No symmetry was imposed on the runs. The approximate point group has those of the crystal's operations that keep the nearby atoms within 0.07 Å (0.2 Å in a flexible network, if its bonds match), and the main spins and their couplings within 15%, in HSE06 or on a mesh if one was run. Spins and tensors are averaged over it, since the supercell and its k-point often have less symmetry than the defect. Where they split like nuclei by more than that, the group found is too low. A shell is the nuclei of one element that lie about as far from the defect's middle and whose principal values match within about 5% of the largest, by symmetry or by chance. Its values are their mean, and its place, neighbours and axis are those of one of them. Only the defect's own atoms, those with the most spin and the most strongly coupled are given, and none that lies nearly as close to the defect's image in the next cell. The values are for one frozen structure, whose spin can be gathered on fewer atoms than ESR finds. A real centre that hops or tunnels between like distortions shows their average, and one on another of the host's sites may differ.", "approximate_point_group": "C1", "shells": [{"nucleus": "²⁹Si", "count": 1, "role": "the defect's own", "place_Å": "0.00 0.00 -1.22", "from_the_nearest_atom_with_the_most_spin_Å": 3.8, "neighbours": "6 O at 1.75 to 1.88 Å", "spin_on_each_atom": {"HSE06": 0.0, "DD-PBE0": 0.0, "r²SCAN": 0.0, "PBEsol": 0.0}, "isotropic_a_MHz": {"HSE06": 0.37, "DD-PBE0": 0.32, "r²SCAN": 0.69, "PBEsol": 0.99}, "axial_b_MHz": {"HSE06": -0.18, "DD-PBE0": -0.19, "r²SCAN": -0.17, "PBEsol": -0.14}, "principal_values_in_HSE06_MHz": [0.61, 0.49, 0.01], "axis_of_b_in_HSE06": "0.11 -0.21 0.97"}, {"nucleus": "¹⁷O", "count": 2, "role": "the one with the most spin in HSE06", "place_Å": "1.86 -0.11 2.09", "neighbours": "3 Al at 1.87 to 1.94 Å", "spin_on_each_atom": {"HSE06": 0.788, "DD-PBE0": 0.826, "r²SCAN": 0.703, "PBEsol": 0.592}, "spin_in_its_sphere_in_HSE06": {"s": 0.012, "p": 0.645}, "isotropic_a_MHz": {"HSE06": -25.8, "DD-PBE0": -28.8, "r²SCAN": -45.7, "PBEsol": -13.7}, "core's_part_of_a_in_HSE06_MHz": 51.3, "axial_b_MHz": {"HSE06": -61.2, "DD-PBE0": -63.8, "r²SCAN": -55.3, "PBEsol": -45.6}, "principal_values_in_HSE06_MHz": [-148, 35.6, 35.4], "axis_of_b_in_HSE06": "0.99 -0.14 -0.03", "quadrupole_coupling_eQVzz/h_MHz": {"HSE06": -13.1, "DD-PBE0": -13.9, "r²SCAN": -11.4, "PBEsol": -8.72}, "η_in_HSE06": 0.22}, {"nucleus": "¹⁷O", "count": 2, "place_Å": "-3.07 -2.63 2.07", "from_the_nearest_atom_with_the_most_spin_Å": 2.3, "neighbours": "4 Al at 1.85 to 2.08 Å", "spin_on_each_atom": {"HSE06": 0.132, "DD-PBE0": 0.12, "r²SCAN": 0.138, "PBEsol": 0.147}, "spin_in_its_sphere_in_HSE06": {"s": 0.005, "p": 0.116}, "isotropic_a_MHz": {"HSE06": -16.0, "DD-PBE0": -17.2, "r²SCAN": -17.9, "PBEsol": -11.3}, "core's_part_of_a_in_HSE06_MHz": 9.42, "axial_b_MHz": {"HSE06": -11.5, "DD-PBE0": -10.6, "r²SCAN": -11.9, "PBEsol": -12.0}, "principal_values_in_HSE06_MHz": [-39.1, -4.53, -4.43], "axis_of_b_in_HSE06": "0.89 0.45 0.10", "quadrupole_coupling_eQVzz/h_MHz": {"HSE06": 3.38, "DD-PBE0": 3.28, "r²SCAN": 3.28, "PBEsol": 3.26}, "η_in_HSE06": 0.69}, {"nucleus": "¹⁷O", "count": 1, "place_Å": "-0.75 1.58 2.11", "from_the_nearest_atom_with_the_most_spin_Å": 3.11, "neighbours": "3 Al at 1.77 to 1.85 Å", "spin_on_each_atom": {"HSE06": 0.054, "DD-PBE0": 0.034, "r²SCAN": 0.126, "PBEsol": 0.174}, "spin_in_its_sphere_in_HSE06": {"s": 0.002, "p": 0.048}, "isotropic_a_MHz": {"HSE06": -5.72, "DD-PBE0": -4.66, "r²SCAN": -12.0, "PBEsol": -8.73}, "core's_part_of_a_in_HSE06_MHz": 3.8, "axial_b_MHz": {"HSE06": -4.58, "DD-PBE0": -3.0, "r²SCAN": -10.1, "PBEsol": -13.2}, "principal_values_in_HSE06_MHz": [-14.9, -1.41, -0.89], "axis_of_b_in_HSE06": "-0.45 0.89 -0.02", "quadrupole_coupling_eQVzz/h_MHz": {"HSE06": -1.78, "DD-PBE0": -1.98, "r²SCAN": -0.96, "PBEsol": -0.43}, "η_in_HSE06": 0.92}, {"nucleus": "²⁷Al", "count": 1, "place_Å": "2.40 -1.39 3.43", "from_the_nearest_atom_with_the_most_spin_Å": 1.94, "neighbours": "6 O at 1.82 to 2.00 Å", "spin_on_each_atom": {"HSE06": -0.006, "DD-PBE0": -0.007, "r²SCAN": -0.006, "PBEsol": -0.003}, "spin_in_its_sphere_in_HSE06": {"s": -0.003, "p": -0.004, "d": -0.001}, "isotropic_a_MHz": {"HSE06": -11.9, "DD-PBE0": -12.2, "r²SCAN": -10.4, "PBEsol": -9.16}, "axial_b_MHz": {"HSE06": 0.62, "DD-PBE0": 0.67, "r²SCAN": 0.5, "PBEsol": 0.4}, "principal_values_in_HSE06_MHz": [-12.7, -12.4, -10.7], "axis_of_b_in_HSE06": "0.59 -0.58 0.56", "quadrupole_coupling_eQVzz/h_MHz": {"HSE06": 3.38, "DD-PBE0": 3.4, "r²SCAN": 3.29, "PBEsol": 3.43}, "η_in_HSE06": 0.49}, {"nucleus": "²⁷Al", "count": 1, "place_Å": "-2.41 -1.37 3.44", "from_the_nearest_atom_with_the_most_spin_Å": 1.94, "neighbours": "6 O at 1.82 to 1.99 Å", "spin_on_each_atom": {"HSE06": -0.006, "DD-PBE0": -0.007, "r²SCAN": -0.006, "PBEsol": -0.003}, "spin_in_its_sphere_in_HSE06": {"s": -0.003, "p": -0.004, "d": -0.001}, "isotropic_a_MHz": {"HSE06": -11.4, "DD-PBE0": -11.7, "r²SCAN": -9.94, "PBEsol": -8.83}, "axial_b_MHz": {"HSE06": 0.62, "DD-PBE0": 0.67, "r²SCAN": 0.49, "PBEsol": 0.4}, "principal_values_in_HSE06_MHz": [-12.0, -12.0, -10.1], "axis_of_b_in_HSE06": "0.84 0.11 -0.54", "quadrupole_coupling_eQVzz/h_MHz": {"HSE06": 3.48, "DD-PBE0": 3.5, "r²SCAN": 3.42, "PBEsol": 3.58}, "η_in_HSE06": 0.47}, {"nucleus": "²⁷Al", "count": 2, "place_Å": "0.04 -2.81 2.95", "from_the_nearest_atom_with_the_most_spin_Å": 1.87, "neighbours": "6 O at 1.84 to 1.99 Å", "spin_on_each_atom": {"HSE06": -0.004, "DD-PBE0": -0.004, "r²SCAN": -0.005, "PBEsol": -0.003}, "spin_in_its_sphere_in_HSE06": {"s": -0.002, "p": -0.004}, "isotropic_a_MHz": {"HSE06": -9.7, "DD-PBE0": -9.95, "r²SCAN": -9.42, "PBEsol": -8.11}, "axial_b_MHz": {"HSE06": 0.65, "DD-PBE0": 0.67, "r²SCAN": 0.52, "PBEsol": 0.46}, "principal_values_in_HSE06_MHz": [-10.5, -10.2, -8.4], "axis_of_b_in_HSE06": "-0.54 0.71 -0.44", "quadrupole_coupling_eQVzz/h_MHz": {"HSE06": -1.86, "DD-PBE0": -1.94, "r²SCAN": -1.63, "PBEsol": -1.64}, "η_in_HSE06": 0.36}, {"nucleus": "²⁷Al", "count": 2, "place_Å": "2.28 -1.37 0.67", "from_the_nearest_atom_with_the_most_spin_Å": 1.94, "neighbours": "6 O at 1.80 to 2.07 Å", "spin_on_each_atom": {"HSE06": -0.006, "DD-PBE0": -0.006, "r²SCAN": -0.006, "PBEsol": -0.004}, "spin_in_its_sphere_in_HSE06": {"s": -0.002, "p": -0.003, "d": -0.001}, "isotropic_a_MHz": {"HSE06": -7.93, "DD-PBE0": -8.07, "r²SCAN": -7.46, "PBEsol": -7.07}, "axial_b_MHz": {"HSE06": 0.68, "DD-PBE0": 0.71, "r²SCAN": 0.56, "PBEsol": 0.49}, "principal_values_in_HSE06_MHz": [-8.72, -8.5, -6.58], "axis_of_b_in_HSE06": "-0.38 0.55 0.74", "quadrupole_coupling_eQVzz/h_MHz": {"HSE06": 2.36, "DD-PBE0": 2.52, "r²SCAN": 1.98, "PBEsol": 1.76}, "η_in_HSE06": 0.62}], "agreement_between_methods": {"about": "Each is against HSE06. The overlap is 1 − Σ|s − s′|/Σ(|s| + |s′|) over all atoms, and is 1 where their spins are the same. The counts and the mean are over the shells above that have a principal value of 5 MHz or more in HSE06, and the mean is of the changes' sizes, in the principal value whose axis lies nearest to that of HSE06's largest.", "DD-PBE0": {"overlap_of_the_atoms'_spins": 0.96, "shells_with_the_same_sign_of_a": "7 of 7", "same_strongest_shell": true, "mean_change_in_the_largest_principal_value_percent": 7}, "r²SCAN": {"overlap_of_the_atoms'_spins": 0.92, "shells_with_the_same_sign_of_a": "7 of 7", "same_strongest_shell": true, "mean_change_in_the_largest_principal_value_percent": 24}, "PBEsol": {"overlap_of_the_atoms'_spins": 0.81, "shells_with_the_same_sign_of_a": "7 of 7", "same_strongest_shell": true, "mean_change_in_the_largest_principal_value_percent": 36}}, "host_crystal": {"space_group": "R-3c", "primitive_cell_Å": ["-4.7596 0.0000 0.0000", "2.3798 -4.1219 0.0000", "-2.3798 1.3740 4.3321"], "supercell_matrix": [[-2, -3, -1], [0, 2, -1], [3, 0, -1]], "nearest_image_Å": 12.7}, "run_times": ["a rough start in PBEsol or PBEsol+U, an HSE06 relaxation, and the couplings in HSE06 and then in the three other methods, in VASP (189 atoms): 4,499 s on 16 vCPUs (AMD EPYC).", "a rough start in PBEsol or PBEsol+U and an HSE06 relaxation of the other state, in VASP (189 atoms): 14,986 s on 16 vCPUs (AMD EPYC)."]}